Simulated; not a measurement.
{"step": "HF* → F* + H*", "face": "Rh(111)", "about": "Part of a network of reactions for the thermal atomic layer deposition of Rh on itself. The slab was cut from the crystal at rev-vdW-DF2's lattice (a = 3.811 Å), and is 6.6 Å thick, with its lowest 50% of atoms held. In rev-vdW-DF2's tests of this slab with Cl, CO and an adatom, a finer k-mesh than the energies' moved an energy of adsorption by up to 0.01 eV (0.6%), a wider cell (where the site was the same) by 0.04 eV (2.1%), and more held layers by 0.06 eV (3.0%), where the percentages are of those energies' mean size. The clean slab has no moment in rev-vdW-DF2, but r²SCAN+rVV10 has a magnetic state that is 3 meV an atom lower, which isn't used.", "method": "Plane-wave PAW DFT in our DFT code. rev-vdW-DF2 made the structures and vibrations, from starts that learned potentials proposed, and r²SCAN+rVV10, optB88-vdW and RPBE are single points on those structures. optB88-vdW is close kin to rev-vdW-DF2, so their agreement shows little, and RPBE has no dispersion, so it binds large fragments too weakly. A star marks what is adsorbed. Each fragment is alone in its cell on a clean face, where a film that grows is crowded and rough. Energies are electronic, with no zero-point energy unless they say so. The slab is Rh64, with its lowest 32 atoms held, in a cell of 1.01 nm² by 22.5 Å, with a dipole correction. Its k-mesh is 2×2 shifted for structures and 3×3 shifted for energies, which are extrapolated from a Gaussian smearing of 0.2 eV. Each energy had a search for lower electronic states. rev-vdW-DF2's also tested for a magnet, and the other methods have spin only where it found one. Wavenumbers are with the slab held still, so by the reduced mass the stretch of a bond to one of its atoms is too low, by up to about half where that atom is much the lighter. Reactants and products are each at their lowest found, and apart, from runs that aren't among those timed here. Free molecules and solids were relaxed in rev-vdW-DF2 too, in cells and meshes of their own, and each method has one cutoff for them and the slab. Atoms count as bonded within 1.22 times the sum of their covalent radii plus 0.1 Å, and hollows of different stacking aren't told apart.", "search": "The learned potential PET-MAD began 18 scans and 40 guesses with the bonds half made, and refined the lowest, which it also tried at 24 other places. Another learned potential climbed from 32 copies of the lowest tops. DFT tried 3 of the lowest paths, and a lower one may exist. Moves between sites and conformers are taken to be faster than the step. One calculator jumped between all these structures, which is the likely cause of any warning on its trajectory's energy.", "known_errors": ["Against 15 barriers of small molecules on Ru, Rh, Ir and NiAl, derived from measurements (three are those of functionals that match molecular beams, one of them RPBE), the mean absolute error was 0.41 eV (46% of the mean size) in rev-vdW-DF2, 0.50 (55%) in r²SCAN+rVV10, 0.35 (39%) in optB88-vdW and 0.16 (18%) in RPBE. On average rev-vdW-DF2 put the 7 from the gas 0.56 eV (77%) too low, the 5 splittings on the surface 0.29 eV (31%) too low and the 3 recombinations 0.28 eV (22%) too high. In rev-vdW-DF2, 29 differences between them of over 0.2 eV (0.87 on average) were 58% off, and 86% had the right sign. So rev-vdW-DF2 missed our pass mark (0.2 eV and 25%, with differences under 50% off and 85% right in sign). RPBE met it. Trends between faces are barely tested. No measured case had a halogen, a precursor or a large ligand, or was on Mo or a silicide.", "A random 162 steps were searched again on PET-MAD alone, about three times as hard and from another seed. In rev-vdW-DF2 its top was over 0.1 eV lower (about 14% of a typical barrier) in 24, and that much higher in 11. Only 10 of the lower ones were converged saddles that lead to the products, and those were at most 0.5 eV lower.", "As a test of the program alone, VASP made r²SCAN+rVV10 single points on the same structures for 1099 steps of smaller fragments without spin. Its barriers differed from our DFT code's by a mean 0.004 eV (0.6% of their mean size), and by at most 0.03."], "outcome": "The top is a saddle that was converged on DFT's forces, with a negative curvature along its mode. DFT relaxations from its two sides gave the structures before and after it. Those could stop at 0.05 eV/Å, so either may be a shelf and no true minimum.", "top_above_the_reactants_eV": {"rev-vdW-DF2": 0.57, "r²SCAN+rVV10": 0.51, "optB88-vdW": 0.59, "RPBE": 0.82, "range": "0.31 eV, 50% of their mean size (0.08 eV without RPBE)"}, "top_above_the_free_molecule_eV": {"rev-vdW-DF2": 0.38, "r²SCAN+rVV10": 0.26, "optB88-vdW": 0.38, "RPBE": 0.77, "range": "0.51 eV, 114% of their mean size (0.12 eV without RPBE)", "signs": "agree"}, "reaction_energy_eV": {"rev-vdW-DF2": -0.21, "r²SCAN+rVV10": -0.47, "optB88-vdW": -0.2, "RPBE": 0.13, "range": "0.60 eV, 238% of their mean size (0.27 eV without RPBE)", "signs": "differ, but only by RPBE's"}, "rates": {"about": "By transition-state theory, at kT/h over the highest in free energy of the top and the two sides, with no tunnelling, diffusion or count of equivalent paths. Where two fragments meet, a constant is per site, and is to be multiplied by both coverages. The adsorbate's atoms vibrate harmonically on a rigid slab, with imaginary modes and those under 50 cm⁻¹ raised to that, which understates the entropy of what is loosely bound.", "°C": [200, 300, 400], "forward": {"rev-vdW-DF2_zero_point_change_to_the_top_eV": -0.14, "rev-vdW-DF2_prefactor_over_the_top_at_300_°C_per_s": "4.9e+11", "log10_rate_constant_per_s": {"rev-vdW-DF2": [7.2, 8.0, 8.5], "r²SCAN+rVV10": [7.8, 8.5, 9.0], "optB88-vdW": [7.0, 7.8, 8.4], "RPBE": [4.5, 5.8, 6.7], "range": [3.3, 2.7, 2.3], "range_without_RPBE": [0.8, 0.7, 0.6]}}, "backward": {"rev-vdW-DF2_zero_point_change_to_the_top_eV": -0.09, "rev-vdW-DF2_prefactor_over_the_top_at_300_°C_per_s": "2.8e+13", "log10_rate_constant_per_s": {"rev-vdW-DF2": [6.0, 7.4, 8.3], "r²SCAN+rVV10": [3.9, 5.6, 6.9], "optB88-vdW": [5.9, 7.3, 8.3], "RPBE": [7.0, 8.2, 9.0], "range": [3.1, 2.6, 2.1], "range_without_RPBE": [2.1, 1.8, 1.4]}}, "from_the_gas": {"about": "Of an ideal gas that is trapped at every collision, and then either leaves or takes this step, on 15 sites a nm².", "collisions_per_site_and_s_at_10_Pa": [18000.0, 16000.0, 15000.0], "log10_chance_per_collision": {"rev-vdW-DF2": [-4.4, -3.9, -3.5], "r²SCAN+rVV10": [-3.2, -2.8, -2.6], "optB88-vdW": [-4.4, -3.9, -3.4], "RPBE": [-8.5, -7.3, -6.3], "range": [5.3, 4.5, 3.7], "range_without_RPBE": [1.2, 1.1, 0.9]}}}, "in_rev-vdW-DF2": {"apart": {"HF*": "no bond to the slab", "F*": "F to 3 Rh", "H*": "H to 3 Rh"}, "along_the_path": {"before": {"eV_against_the_top_on_the_structures_mesh": -0.55, "parting_F1–H2_Å": 0.95, "bonded": "no bond to the slab"}, "top": {"eV_against_the_top_on_the_structures_mesh": 0.0, "parting_F1–H2_Å": 1.39, "bonded": "F to 1 Rh; H to 1 Rh"}, "after": {"eV_against_the_top_on_the_structures_mesh": -0.78, "parting_F1–H2_Å": 3.33, "bonded": "F to 3 Rh; H to 3 Rh"}}, "at_the_top": {"bonds_to_the_slab_Å": {"F1–Rh(s)": [2.11], "H2–Rh(s)": [1.76]}, "bader_charge_e": -0.38, "bader_charges_e": {"F1": -0.6, "H2": 0.21}, "work_function_eV": {"clean": 5.43, "with_it": 5.78}, "d_band_centre_of_the_bonded_atoms_when_clean_eV": -1.77, "largest_move_of_a_slab_atom_Å": 0.05, "wavenumbers_cm-1": "753i 47 138 287 428 874", "structure_Å": "F1 0.00 0.00 2.07; H2 0.40 -1.10 1.32; Rh(s) 0.02 0.58 0.04; Rh(s) 1.39 -1.79 0.04"}}, "notes": ["No barrier was sought between the gas and its adsorbed state."], "run_times": ["a search for a fragment's poses with the learned potential PET-MAD (66 atoms): 95 s on 16 vCPUs (AMD EPYC).", "a search for a step's saddles with the learned potential PET-MAD (66 atoms): 404 s on 16 vCPUs (AMD EPYC).", "rev-vdW-DF2 search for a saddle and its ends in our DFT code, with the learned potential PET-MAD choosing the steps (66 atoms): 1,022 s on 16 vCPUs (AMD EPYC).", "rev-vdW-DF2 relaxation of a slab in our DFT code (64 atoms): 27 s on 16 vCPUs (AMD EPYC).", "rev-vdW-DF2 single point on a slab in our DFT code, with a search for lower electronic states, 3 runs (64 to 66 atoms): 21 to 326 s each on 16 vCPUs (AMD EPYC).", "r²SCAN+rVV10 single point on a slab in our DFT code, with a search for lower electronic states, 2 runs (64 to 66 atoms): 103 to 107 s each on 16 vCPUs (AMD EPYC).", "optB88-vdW single point on a slab in our DFT code, with a search for lower electronic states, 2 runs (64 to 66 atoms): 43 to 64 s each on 16 vCPUs (AMD EPYC).", "RPBE single point on a slab in our DFT code, with a search for lower electronic states, 2 runs (64 to 66 atoms): 26 to 43 s each on 16 vCPUs (AMD EPYC).", "searches for saddles and their ends with a learned potential, and not DFT (66 atoms): 9 s on one shared H100.", "rev-vdW-DF2 force constants of an adsorbate by finite differences in our DFT code (66 atoms): 211 s on 16 vCPUs (AMD EPYC)."]}